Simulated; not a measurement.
{"formula": "RbNa2B6O10Cl", "space_group": "P2_12_12_1", "property": "electric field gradients and quadrupole couplings", "method": {"name": "r²SCAN", "program": "dft", "known_error": "In our tests on 74 crystals, 83 quadrupole couplings of various elements lay typically 10% from the measured ones, and within 25% four times in five, though small ones can be far off."}, "notes": ["The gradients are for atoms at rest. Vzz is the tensor's principal value of largest size. A coupling is the size of eQVzz/h, for the isotope's tabulated quadrupole moment Q (Stone, IAEA, INDC(NDS)-0833, 2021). A site's number counts its element's sites in the structure's order.", "The remaining notes are on the crystal's structure and ground state.", "The gap in r²SCAN is typically 20 to 30% too narrow, by our tests."], "caution": "Some of these results are doubtful; see the notes after them.", "structure": {"cell": {"a": 8.381, "b": 9.59, "c": 12.731}, "sites": [["Rb", "4a", 0.0233, 0.2447, 0.2644], ["Na", "4a", 0.0435, 0.2825, 0.7592], ["Na", "4a", 0.2426, 0.4958, 0.036], ["B", "4a", 0.0377, 0.2357, 0.9884], ["B", "4a", 0.0438, 0.7602, 0.9779], ["B", "4a", 0.1141, 0.0009, 0.9213], ["B", "4a", 0.1999, 0.0051, 0.7269], ["B", "4a", 0.2131, 0.1367, 0.5591], ["B", "4a", 0.2115, 0.8666, 0.5601], ["O", "4a", 0.0093, 0.1236, 0.9239], ["O", "4a", 0.0091, 0.8774, 0.9202], ["O", "4a", 0.0574, 0.151, 0.5133], ["O", "4a", 0.0651, 0.8439, 0.504], ["O", "4a", 0.174, 0.2459, 0.0471], ["O", "4a", 0.1848, 0.882, 0.6737], ["O", "4a", 0.183, 0.7479, 0.0331], ["O", "4a", 0.2067, 0.1291, 0.6744], ["O", "4a", 0.2128, 0.9985, 0.0208], ["O", "4a", 0.2195, 0.0036, 0.8326], ["Cl", "4a", 0.2415, 0.5156, 0.312]], "relaxed_in": "r²SCAN", "starting_structure": "a measured one from the Crystallography Open Database"}, "values": {"sites": {"Rb": {"Vzz_1e21_V_per_m2": -4.29, "asymmetry": 0.68, "isotope": "87Rb", "quadrupole_coupling_size_MHz": 13.9, "highest_NQR_line_MHz": 7.45}, "Na1": {"Vzz_1e21_V_per_m2": -1.57, "asymmetry": 0.24, "isotope": "23Na", "quadrupole_coupling_size_MHz": 3.94, "highest_NQR_line_MHz": 1.99}, "Na2": {"Vzz_1e21_V_per_m2": -0.98, "asymmetry": 0.77, "isotope": "23Na", "quadrupole_coupling_size_MHz": 2.46, "highest_NQR_line_MHz": 1.35}, "B1": {"Vzz_1e21_V_per_m2": 2.44, "asymmetry": 0.2, "isotope": "11B", "quadrupole_coupling_size_MHz": 2.4, "highest_NQR_line_MHz": 1.21}, "B2": {"Vzz_1e21_V_per_m2": 2.46, "asymmetry": 0.19, "isotope": "11B", "quadrupole_coupling_size_MHz": 2.42, "highest_NQR_line_MHz": 1.21}, "B3": {"Vzz_1e21_V_per_m2": 0.58, "asymmetry": 0.12, "isotope": "11B", "quadrupole_coupling_size_MHz": 0.571, "highest_NQR_line_MHz": 0.286}, "B4": {"Vzz_1e21_V_per_m2": 2.63, "asymmetry": 0.1, "isotope": "11B", "quadrupole_coupling_size_MHz": 2.58, "highest_NQR_line_MHz": 1.29}, "B5": {"Vzz_1e21_V_per_m2": 0.7, "asymmetry": 0.33, "isotope": "11B", "quadrupole_coupling_size_MHz": 0.691, "highest_NQR_line_MHz": 0.352}, "B6": {"Vzz_1e21_V_per_m2": 0.74, "asymmetry": 0.36, "isotope": "11B", "quadrupole_coupling_size_MHz": 0.729, "highest_NQR_line_MHz": 0.372}, "O1": {"Vzz_1e21_V_per_m2": 8.37, "asymmetry": 0.16, "isotope": "17O", "quadrupole_coupling_size_MHz": 5.18, "highest_NQR_line_MHz": 1.55}, "O2": {"Vzz_1e21_V_per_m2": 8.28, "asymmetry": 0.21, "isotope": "17O", "quadrupole_coupling_size_MHz": 5.12, "highest_NQR_line_MHz": 1.52}, "O3": {"Vzz_1e21_V_per_m2": 9.09, "asymmetry": 0.15, "isotope": "17O", "quadrupole_coupling_size_MHz": 5.63, "highest_NQR_line_MHz": 1.68}, "O4": {"Vzz_1e21_V_per_m2": 9.33, "asymmetry": 0.19, "isotope": "17O", "quadrupole_coupling_size_MHz": 5.78, "highest_NQR_line_MHz": 1.72}, "O5": {"Vzz_1e21_V_per_m2": 8.27, "asymmetry": 0.26, "isotope": "17O", "quadrupole_coupling_size_MHz": 5.12, "highest_NQR_line_MHz": 1.52}, "O6": {"Vzz_1e21_V_per_m2": 8.33, "asymmetry": 0.41, "isotope": "17O", "quadrupole_coupling_size_MHz": 5.16, "highest_NQR_line_MHz": 1.5}, "O7": {"Vzz_1e21_V_per_m2": 8.24, "asymmetry": 0.38, "isotope": "17O", "quadrupole_coupling_size_MHz": 5.1, "highest_NQR_line_MHz": 1.49}, "O8": {"Vzz_1e21_V_per_m2": 7.96, "asymmetry": 0.24, "isotope": "17O", "quadrupole_coupling_size_MHz": 4.93, "highest_NQR_line_MHz": 1.46}, "O9": {"Vzz_1e21_V_per_m2": -12.7, "asymmetry": 0.05, "isotope": "17O", "quadrupole_coupling_size_MHz": 7.87, "highest_NQR_line_MHz": 2.36}, "O10": {"Vzz_1e21_V_per_m2": 10.6, "asymmetry": 0.9, "isotope": "17O", "quadrupole_coupling_size_MHz": 6.53, "highest_NQR_line_MHz": 1.75}, "Cl": {"Vzz_1e21_V_per_m2": -1.16, "asymmetry": 0.71, "Vzz_axis": "at 83° to its shortest bond (to Na)", "isotope": "35Cl", "quadrupole_coupling_size_MHz": 2.28, "highest_NQR_line_MHz": 1.23}}}, "ground_state": {"method": "r²SCAN", "program": "dft", "energy_above_hull_meV_per_atom": 1, "magnetic_order": "none"}, "notes_on_the_results": {"notes": ["By Löwdin's projections, Cl's p orbital along the axis of Vzz holds 1.94 electrons, and the two across it 1.92 each on average. These counts move charge from anions to cations, so they compare only between sites with like neighbours, and to about 0.03 electron. In our tests an imbalance of under 0.2 electron followed the gradient poorly.", "Where the asymmetry is near 1, Vzz's sign and axis say little."]}, "run_times": {"this_property": ["r²SCAN single point with electric field gradients (80 atoms, 54 k-points): 49 s on 16 vCPUs (AMD EPYC).", "r²SCAN single point (80 atoms, 54 k-points): 88 s on 16 vCPUs (AMD EPYC).", "Together these used 37 vCPU-minutes."]}}